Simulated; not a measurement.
{"formula": "Ga7Te10", "space_group": "R32", "property": "electric field gradients and quadrupole couplings", "method": {"name": "r²SCAN+rVV10", "program": "dft", "known_error": "In our tests on 74 crystals, 83 quadrupole couplings of various elements lay typically 10% from the measured ones, and within 25% four times in five, though small ones can be far off."}, "notes": ["The gradients are for atoms at rest. Vzz is the tensor's principal value of largest size. A coupling is the size of eQVzz/h, for the isotope's tabulated quadrupole moment Q (Stone, IAEA, INDC(NDS)-0833, 2021). A site's number counts its element's sites in the structure's order.", "Spin–orbit coupling is left out, which can move the gradients at and beside Te. In our tests it moved some heavy elements' by next to nothing, and Bi's in Bi₂Se₃ by over half.", "The remaining notes are on the crystal's structure and ground state.", "Without spin–orbit coupling, a narrow gap in r²SCAN+rVV10 of a compound of Sb, Te, Hg or Tl can be too wide as well as too narrow."], "values": {"sites": {"Ga1": {"Vzz_1e21_V_per_m2": -7.3, "asymmetry": 0.0, "Vzz_axis": "along c (towards a neighbouring Ga)", "isotope": "69Ga", "quadrupole_coupling_size_MHz": 30.2, "highest_NQR_line_MHz": 15.1}, "Ga2": {"Vzz_1e21_V_per_m2": -4.59, "asymmetry": 0.59, "Vzz_axis": "towards a neighbouring Te", "isotope": "69Ga", "quadrupole_coupling_size_MHz": 19.0, "highest_NQR_line_MHz": 10.0}, "Ga3": {"Vzz_1e21_V_per_m2": -4.13, "asymmetry": 0.19, "Vzz_axis": "towards a neighbouring Te", "isotope": "69Ga", "quadrupole_coupling_size_MHz": 17.1, "highest_NQR_line_MHz": 8.6}, "Te1": {"Vzz_1e21_V_per_m2": -23.1, "asymmetry": 0.0}, "Te2": {"Vzz_1e21_V_per_m2": -58.7, "asymmetry": 0.39}, "Te3": {"Vzz_1e21_V_per_m2": -57.9, "asymmetry": 0.23}, "Te4": {"Vzz_1e21_V_per_m2": -14.0, "asymmetry": 0.12}, "Te5": {"Vzz_1e21_V_per_m2": -22.3, "asymmetry": 0.28}}}, "structure": {"cell": {"a": 14.389, "c": 17.886}, "sites": [["Ga", "6c", 0, 0, 0.069], ["Ga", "18f", 0.0042, 0.4166, 0.7488], ["Ga", "18f", 0.0787, 0.1929, 0.2691], ["Te", "6c", 0, 0, 0.332], ["Te", "9d", 0.5872, 0, 0], ["Te", "9e", 0.1717, 0, 0.5], ["Te", "18f", 0.0316, 0.4665, 0.3954], ["Te", "18f", 0.0532, 0.8621, 0.1279]], "relaxed_in": "r²SCAN+rVV10", "starting_structure": "a measured one from the Crystallography Open Database"}, "ground_state": {"method": "r²SCAN+rVV10", "program": "dft", "energy_above_hull_meV_per_atom": 0, "magnetic_order": "none"}, "notes_on_the_results": {"notes": ["By Löwdin's projections, Ga1's p orbital along the axis of Vzz holds 0.76 electrons, and the two across it 0.60 each on average; Ga2's p orbital along the axis of Vzz holds 0.66 electrons, and the two across it 0.61 each on average; Ga3's p orbital along the axis of Vzz holds 0.67 electrons, and the two across it 0.61 each on average. These counts move charge from anions to cations, so they compare only between sites with like neighbours, and to about 0.03 electron. In our tests an imbalance of under 0.2 electron followed the gradient poorly."]}, "run_times": {"this_property": ["r²SCAN+rVV10 single point with electric field gradients (34 atoms, 54 k-points): 38 s on 16 vCPUs (AMD EPYC).", "r²SCAN+rVV10 single point (34 atoms, 54 k-points): 82 s on 16 vCPUs (AMD EPYC).", "Together these used 32 vCPU-minutes."]}}